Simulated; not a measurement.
{"formula": "Cs2CeFe2O6", "space_group": "R-3m", "property": "altermagnetism and spin splitting", "method": {"name": "r²SCAN+U (U = 1 eV on Ce and 2.5 eV on Fe)", "program": "dft", "known_error": "Its classing of a given order agreed with a second analysis for all 137 antiferromagnets in our tests, so it is as sure as the calculated order and structure."}, "notes": ["These values belong to the calculated collinear order, which may well not be the real one, and another order would have others.", "The remaining notes are on the crystal's structure and ground state.", "In our tests on oxides, the gap in r²SCAN with a U missed measured ones by 0.5 eV on average, and was about as often too wide as too narrow.", "r²SCAN+U can choose the wrong magnetic order, or give one to a crystal that really has none."], "structure": {"cell": {"a": 6.244, "c": 19.031}, "sites": [["Cs", "6c", 0, 0, 0.2098], ["Ce", "3a", 0, 0, 0], ["Fe", "6c", 0, 0, 0.4028], ["O", "18h", 0.1667, 0.8333, 0.5952]], "relaxed_in": "r²SCAN+U (U = 1 eV on Ce and 2.5 eV on Fe)", "starting_structure": "a calculated one from the Alexandria database"}, "values": {"is_altermagnet": false, "largest_spin_moment_within_a_sphere_μB": 3.57}, "ground_state": {"method": "r²SCAN+U", "program": "dft", "energy_above_hull_meV_per_atom": 253, "magnetic_order": "antiferromagnetic"}, "notes_on_the_results": {"notes": ["In the calculated order, spins are opposed in all of the Fe–Fe pairs at 3.70 Å and in 2/3 at 4.47 Å. The real crystal's pattern can be another.", "It isn't an altermagnet, since a translation takes one spin's atoms to the other's, which makes the two spins' bands the same at every k-point. None of the orders that were searched is one."]}}